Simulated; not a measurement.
{"formula": "Sc2Pt2Zn", "space_group": "Immm", "property": "Bader charges", "method": {"name": "r²SCAN, with Bader's analysis of the density", "program": "our DFT code", "known_error": "In our tests on over 100 crystals, our DFT code's and VASP's mean charges of an element differed by 0.01 e in the median, and by about 0.3 e at most, in perchlorates, where our DFT code's match a calculation with all the electrons."}, "notes": ["A Bader charge is not an oxidation state: in a salt it's usually smaller, and in an alloy it also counts how the atoms share the space.", "Our own script averages the atoms' charges, and gives any maximum of the density on a bond between two like atoms of a non-metal or metalloid to those atoms.", "Electrons between the atoms, as in an electride, count as an atom's unless the density has a maximum there.", "The values leave out spin–orbit coupling."], "values": {"mean_charges_e": {"Sc": 1.64, "Pt": -1.7, "Zn": 0.11}, "mean_basin_volumes_Å3": {"Sc": 11.1, "Pt": 26.2, "Zn": 15.4}}, "structure": {"cell": {"a": 4.233, "b": 5.548, "c": 7.665}, "sites": [["Sc", "4i", 0, 0, 0.3019], ["Pt", "4g", 0, 0.2626, 0], ["Zn", "2b", 0, 0.5, 0.5]], "relaxed_in": "r²SCAN", "starting_structure": "a calculated one from the Alexandria database"}, "ground_state": {"method": "r²SCAN", "program": "our DFT code", "energy_above_hull_meV_per_atom": 46, "magnetic_order": "none"}, "run_times": {"this_property": ["Our DFT code, r²SCAN single point with Bader charges (5 atoms, 1,152 k-points): 22 s on 4 vCPUs (AMD EPYC)."]}}